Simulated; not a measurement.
{"material": "amorphous N₄₇Mo₃₆Si₁₇", "nominal_atomic_percent": {"Mo": 36.0, "N": 47.0, "Si": 17.0}, "how_its_cells_were_made": "The learned potential PET-MAD-S 1.6 cooled 6 melts of about 100 atoms (starting temperature 2600 to 3000 K) at 57 to 67 K/ps, with its pressure corrected to DFT's, to 45% of their starting temperature, and then to 300 K in a few ps. VASP, in r²SCAN at one k-point, without spin, then relaxed each glass's atoms and volume at 0 K. Springs keep nitrogen atoms from pairing while a cell is hot, so a real melt might lose that nitrogen as gas. So fast a quench leaves more disorder than a real glass has, and the composition may really crystallise or unmix. A quench can leave far fewer Si–N bonds than a sputtered film has.", "cell": "Number 3 of 5. One cell's values scatter about the glass's.", "atoms_in_the_cell": {"Mo": 37, "N": 48, "Si": 17}, "structure": {"method": "A learned potential's quench, relaxed in r²SCAN by VASP.", "cubic_cell_side_angstrom": 10.521, "positions_angstrom": {"Mo": [[4.82, 4.51, 7.12], [3.81, 10.1, 6.5], [7.7, 4.69, 1.65], [9.24, 10.33, 5.8], [3.44, 2.3, 7.0], [8.84, 2.31, 0.74], [7.55, 10.04, 3.08], [0.05, 4.5, 1.1], [9.26, 5.49, 3.61], [8.25, 4.21, 8.61], [7.24, 9.84, 7.39], [2.17, 6.84, 7.96], [1.96, 0.26, 8.04], [3.39, 2.47, 9.78], [0.49, 3.67, 8.89], [1.26, 8.86, 6.04], [10.43, 10.04, 3.15], [4.97, 5.12, 2.58], [5.45, 9.36, 4.36], [5.89, 1.67, 5.96], [9.57, 9.26, 8.67], [6.8, 10.02, 0.49], [8.57, 1.4, 8.38], [5.8, 2.46, 1.08], [0.23, 2.09, 3.26], [0.92, 7.47, 3.62], [5.88, 2.58, 8.74], [3.98, 0.17, 1.17], [3.9, 7.94, 2.5], [7.67, 2.35, 3.23], [3.25, 7.35, 5.1], [10.29, 6.19, 8.73], [2.78, 2.91, 1.93], [1.53, 0.96, 5.28], [9.79, 7.05, 5.98], [3.99, 1.19, 4.09], [6.47, 7.5, 2.38]], "N": [[0.25, 8.38, 1.71], [8.65, 6.02, 7.51], [10.27, 0.81, 1.63], [6.4, 5.76, 5.9], [0.28, 0.17, 6.99], [10.22, 5.18, 5.49], [1.34, 5.02, 7.52], [9.02, 0.78, 3.97], [2.06, 4.21, 0.2], [7.84, 1.1, 6.48], [2.1, 1.9, 3.51], [7.94, 8.68, 1.43], [6.61, 3.36, 7.06], [6.35, 5.39, 8.62], [6.16, 0.86, 4.14], [8.8, 8.67, 7.02], [4.96, 3.79, 10.23], [7.96, 10.11, 9.47], [2.28, 1.35, 0.63], [1.99, 5.8, 4.5], [5.44, 9.39, 2.25], [3.87, 6.4, 6.89], [4.46, 1.75, 2.26], [9.5, 3.13, 7.49], [5.05, 9.71, 10.06], [7.38, 9.2, 5.11], [2.97, 8.78, 0.72], [6.29, 3.68, 2.78], [9.27, 6.08, 1.66], [8.24, 3.76, 4.8], [9.41, 3.55, 2.54], [3.15, 3.94, 5.9], [0.53, 7.84, 7.64], [0.82, 9.84, 9.84], [9.34, 7.72, 9.83], [3.39, 8.62, 8.29], [7.56, 2.59, 9.82], [10.2, 8.62, 4.72], [1.42, 6.93, 10.05], [6.25, 5.95, 0.96], [1.91, 2.2, 8.37], [4.03, 6.52, 9.87], [9.49, 4.75, 10.01], [0.62, 2.94, 5.3], [6.26, 7.95, 7.73], [7.42, 1.05, 1.54], [3.05, 6.18, 1.9], [10.22, 1.93, 9.84]], "Si": [[2.05, 5.09, 2.9], [1.31, 8.5, 0.33], [5.43, 5.47, 10.04], [5.54, 6.57, 4.51], [7.96, 7.69, 4.38], [6.73, 4.08, 5.5], [9.29, 7.7, 1.02], [2.61, 9.55, 3.93], [0.69, 0.82, 0.19], [4.79, 0.46, 8.7], [2.62, 5.87, 0.23], [4.68, 7.97, 7.15], [7.0, 6.46, 7.45], [9.63, 3.6, 5.83], [1.46, 4.57, 5.75], [3.98, 8.34, 9.88], [4.36, 3.66, 4.65]]}}, "density": {"method": "The volume that VASP's r²SCAN gave after the learned potential's quench.", "known_error": "Against 31 measured amorphous metals it was 3% high on average, and its root-mean-square error in a change was 9%.", "g_per_cm3": 6.7}, "resistivity": {"method": "Calculated by the Kubo–Greenwood formula, in r²SCAN without spin, by our plane-wave PAW DFT code, at 500 eV on a shifted 3×3×3 mesh. The formula's delta function is broadened to a half-width of 0.1 eV at 1/e of its height. The conductivity is averaged over the axes. The structure is VASP's relaxed one, with no thermal motion, so the temperature enters only by the Fermi function. Spin–orbit coupling, localisation beyond the cell, and a real sample's impurities, voids and surfaces are left out.", "known_error": "Our check covered only alloys that are at least half metal, which this isn't. One paper's six films of Ta, W or Mo, with over half Si and N, came out at 0.4 to 1.1 of their measured values.", "cautions": ["Some of these results are doubtful; see the notes after them."], "at_300_k_microohm_cm": 503.0, "at_other_broadenings_microohm_cm": {"0.05 eV": 586.0, "0.2 eV": 445.0, "0.4 eV": 366.0}, "notes_on_the_results": {"cautions": ["In this cell, the program found no broadening at which the conductivity is level at 300 K."]}}, "density_of_states": {"method": "Our sums over the same levels, in r²SCAN without spin, by our plane-wave PAW DFT code, each broadened by exp(−x²/s²) with s = 0.15 eV, and counting both spins.", "known_error": "It wasn't checked against measurements. A measured Sommerfeld coefficient is larger than the bare one, by the electrons' coupling to vibrations and spins.", "at_the_fermi_level_per_ev_and_atom": 0.3}, "run_times": ["r²SCAN ground state and Kubo–Greenwood sums in our DFT code (102 atoms): 130 s on 16 vCPUs (AMD EPYC)."]}